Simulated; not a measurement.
{"formula": "SiC", "crystal": "3C-SiC", "space_group": "F-43m", "property": "how much a point defect lowers the lattice thermal conductivity", "of": {"defect": "Cd on C's site", "site": "4c (0.25, 0.25, 0.25)", "charge": 4, "unpaired_electrons": 0, "guest's_distance_from_that_site_in_r²SCAN_Å": 0.01, "masses_amu": {"Cd": 112.4, "C": 12.0}, "1e20_per_cm3_as_percent_of_the_atoms": 0.1}, "series": ["Defects on C's site in 3C-SiC, at a charge of +4, as scatterers of heat", "Cd on C's site in 3C-SiC, at each charge, as a scatterer of heat", "Cd on C's site in different crystals, at a charge of +4, as a scatterer of heat"], "method": {"programs": "VASP 6.6.1 for the forces, phono3py 4.13 for three-phonon scattering and the Boltzmann equation, FourPhonon 1.3 for four-phonon scattering, and our own scripts for the sum over the three lowest branches, isotope scattering (by Tamura's formula), relaxations, force constants and T-matrix", "steps": ["The defect's spin and starting structure were taken from a separate search of ours in VASP, among several structures. By that search's energies in r²SCAN, set against HSE06's band edges, this is its stable charge for Fermi levels from 0 to 0.64 eV above the valence-band top, in a gap of 2.23 eV.", "It was relaxed in r²SCAN in supercells of 64 and 216 sites, and from r²SCAN's structure in HSE06 and in PBEsol in 64, each at that method's own lattice constants, in a uniform background charge. Since one k-point can distort a defect in the small supercell, r²SCAN relaxed it there with 4 symmetric ones, and the force that one alone then leaves was taken out of the other two methods' relaxations. Its distances and stretching constants are given for the large supercell in r²SCAN, and for the small one in the other two.", "In each of those, force constants were calculated for the guest and its first neighbours, and for any far-moved or spin-bearing atoms and their neighbours, by moves of ±0.02 Å, with symmetry used for equivalent atoms. HSE06 and PBEsol take the change from the small supercell to the large one from r²SCAN. Further out, to about 8 Å, the change in the force constants comes from the defect's strain and the pure crystal's third-order constants.", "Each phonon's rate of scattering is the T-matrix's, which holds to all orders for one defect in an endless crystal (after Mingo and others, 2010). It's averaged over the defect's orientations, multiplied by the concentration, and added to the phonon's other rates. A rate that is given for a frequency is a weighted mean over the phonons within about 12% of it, each scaled to it as the fourth power (or within about 20% and as the square, for the pure crystal's). So near a sharp resonance it can be far from the rate at that very frequency. Mass and bonds interfere, so their separate parts don't add up to the whole. A resonance here is a frequency at which one scattering channel's phase shift rises through an odd multiple of π/2, where that channel scatters as strongly as it can. It may be sharp or very broad, and is counted only if the shift goes on by at least 0.1π before it falls back. The shifts are found with the crystal's spectrum smoothed over about 0.2% of its highest frequency, so a resonance that needs a sharper feature of that spectrum, such as a flat band's edge, isn't counted. In 200 tests on coarser grids of frequencies and wavevectors, 96% gave the same result within 3%. In the others the lowest resonance moved by up to 60%, or was found on only one grid.", "The pure crystal was relaxed in each method, at 0 K and with no thermal expansion. HSE06's was relaxed in r²SCAN with the hybrid's change in the forces and stress added, as found in a supercell of 64 atoms.", "Its harmonic force constants come from moving each atom by ±0.02 Å, in r²SCAN in a supercell of 216 atoms. HSE06's and PBEsol's are those, plus the method's own difference from r²SCAN in 64 atoms. Each supercell has one k-point, away from Γ, and a cutoff of 420 eV. The dipoles' long-range part has VASP's Born charges in PBEsol, and the electronic permittivity in r²SCAN from our DFT code. It's multiplied by 1.02 in HSE06 and 0.92 in PBEsol, as fitted to their distant force constants.", "Its third- and fourth-order constants were fitted to the forces in small, randomly shaken supercells, in r²SCAN and in PBEsol. HSE06 has no fit of its own. It takes r²SCAN's, with the third order multiplied by 1.02, the ratio of the two methods' cubic forces in one shaken supercell.", "The conductivity is the lattice's alone, with three-phonon, four-phonon and natural isotope scattering, and is a mean over directions unless one is named. Relaxation times were summed over a mesh of 29,791 wavevectors, except in the three lowest branches, which our own script summed over 6,000 distinct ones that crowd towards Γ. There the three- and four-phonon rates are interpolated, with the three-phonon ones near Γ calculated on meshes two and four times as fine. For longer waves than were calculated, both are taken to fall as the square of the frequency. What the full solution of the Boltzmann equation adds to the relaxation times' result was taken from a mesh of 9,261 wavevectors, and the tunnelling between branches was added."], "known_error": "This method missed our pass mark against measurements at 300 K. For 11 impurities that give few free carriers, r²SCAN's added thermal resistivity is typically off by a factor of 1.6, either way, where the mark was 1.5. The worst three are off by 2.5 to 3, and the conductivity itself typically by 22%. Of 21 pairs of their samples that differ clearly, 15 are in the right order. A twelfth impurity gave no result. It's much worse for dopants that give free carriers. For five in Si, 3C-SiC and GaN, the measured added resistivity is typically four times r²SCAN's, and can be far more, probably because the carriers' own scattering is left out. So these values aren't those of a crystal with that many free carriers. The change in the force constants is cut off beyond the nearest atoms, in every method alike. Against r²SCAN's own forces for a frozen sound wave, on ten dopants, that put the bonds' part of the scattering off by about 10% in the middle of the acoustic band, and by a typical factor of 1.5 (2.7 at worst) at the lowest frequencies tested, either way. Against published calculations of 12 defects, r²SCAN's added resistivity is within 40% for nine. For three shallow dopants it's about two to four times smaller than theirs, which we haven't explained."}, "results": {"r²SCAN": {"mean_conductivity_at_300_K_without_free_carriers_W_per_m_K": {"pure": 477, "1e17 per cm³": 470, "1e18 per cm³": 452, "1e19 per cm³": 365, "1e20 per cm³": 160, "1e21 per cm³": 35.4}, "defects_per_cm3_that_lower_it_by": {"a tenth": 2.7e+18, "half": 4.3e+19}, "with_1e20_defects_per_cm3": {"fall_at_300_K_percent": 66, "added_thermal_resistivity_at_300_K_m_K_per_kW": 4.1, "conductivity_at_300_K_with_part_of_the_scattering_W_per_m_K": {"the change of mass alone": 176, "the change of the bonds alone": 202}, "other_conductivities_W_per_m_K": {"at 200 K": {"pure": 921, "with_defects": 203}, "at 400 K": {"pure": 317, "with_defects": 132}, "at 600 K": {"pure": 190, "with_defects": 99.5}, "with boundaries that limit free paths to 20 nm, at 300 K": {"pure": 37.9, "with_defects": 28.0}, "with boundaries that limit free paths to 100 nm, at 300 K": {"pure": 115, "with_defects": 60.9}, "with boundaries that limit free paths to 1000 nm, at 300 K": {"pure": 282, "with_defects": 109}}, "below_which_half_of_the_heat_is_carried_by_relaxation_times_at_300_K": {"frequency_THz": {"pure": 5.7}, "free_path_nm": {"pure": 470}}, "mean_scattering_rates_of_phonons_at_300_K_per_ns": {"2 THz": {"by_the_defects": 14, "by_their_mass_alone": 1.1, "by_their_bonds_alone": 1.0, "in_the_pure_crystal": 1.9}, "3 THz": {"by_the_defects": 5.4, "by_their_mass_alone": 8.6, "by_their_bonds_alone": 330, "in_the_pure_crystal": 9.2}, "4 THz": {"by_the_defects": 10, "by_their_mass_alone": 62, "by_their_bonds_alone": 21, "in_the_pure_crystal": 8.1}, "6 THz": {"by_the_defects": 39, "by_their_mass_alone": 330, "by_their_bonds_alone": 33, "in_the_pure_crystal": 25}, "8 THz": {"by_the_defects": 150, "by_their_mass_alone": 86, "by_their_bonds_alone": 140, "in_the_pure_crystal": 28}, "12 THz": {"by_the_defects": 150, "by_their_mass_alone": 72, "by_their_bonds_alone": 150, "in_the_pure_crystal": 100}}}, "lowest_resonance": {"frequency_THz": 1.7}, "the_guest's_neighbours": [{"to": "4 Si", "distance_Å": 2.41, "stretching_constant_eV_per_Å2": 8.8}], "C's_neighbours_in_the_pure_crystal": [{"to": "4 Si", "distance_Å": 1.89, "stretching_constant_eV_per_Å2": 10.0}], "principal_stiffnesses_against_moving_that_atom_alone_eV_per_Å2": {"Cd": [10.6, 10.6, 10.6], "C in the pure crystal": [25.4, 25.4, 25.4]}}, "HSE06": {"mean_conductivity_at_300_K_without_free_carriers_W_per_m_K": {"pure": 517, "1e17 per cm³": 510, "1e18 per cm³": 492, "1e19 per cm³": 395, "1e20 per cm³": 167, "1e21 per cm³": 35.3}, "defects_per_cm3_that_lower_it_by": {"a tenth": 2.8e+18, "half": 4.1e+19}, "with_1e20_defects_per_cm3": {"fall_at_300_K_percent": 68, "added_thermal_resistivity_at_300_K_m_K_per_kW": 4.0, "conductivity_at_300_K_with_part_of_the_scattering_W_per_m_K": {"the change of mass alone": 183, "the change of the bonds alone": 199}, "other_conductivities_W_per_m_K": {"at 200 K": {"pure": 986, "with_defects": 210}, "at 400 K": {"pure": 344, "with_defects": 139}, "at 600 K": {"pure": 207, "with_defects": 105}, "with boundaries that limit free paths to 20 nm, at 300 K": {"pure": 39.1, "with_defects": 28.5}, "with boundaries that limit free paths to 100 nm, at 300 K": {"pure": 121, "with_defects": 62.2}, "with boundaries that limit free paths to 1000 nm, at 300 K": {"pure": 305, "with_defects": 113}}, "below_which_half_of_the_heat_is_carried_by_relaxation_times_at_300_K": {"frequency_THz": {"pure": 5.8}, "free_path_nm": {"pure": 510}}, "mean_scattering_rates_of_phonons_at_300_K_per_ns": {"2 THz": {"by_the_defects": 2.7, "by_their_mass_alone": 1.1, "by_their_bonds_alone": 4.8, "in_the_pure_crystal": 1.9}, "3 THz": {"by_the_defects": 4.2, "by_their_mass_alone": 8.6, "by_their_bonds_alone": 21, "in_the_pure_crystal": 8.5}, "4 THz": {"by_the_defects": 9.7, "by_their_mass_alone": 61, "by_their_bonds_alone": 9.9, "in_the_pure_crystal": 7.4}, "6 THz": {"by_the_defects": 42, "by_their_mass_alone": 330, "by_their_bonds_alone": 34, "in_the_pure_crystal": 22}, "8 THz": {"by_the_defects": 160, "by_their_mass_alone": 86, "by_their_bonds_alone": 140, "in_the_pure_crystal": 28}, "12 THz": {"by_the_defects": 150, "by_their_mass_alone": 71, "by_their_bonds_alone": 160, "in_the_pure_crystal": 91}}}, "the_guest's_neighbours": [{"to": "4 Si", "distance_Å": 2.4, "stretching_constant_eV_per_Å2": 9.2}], "C's_neighbours_in_the_pure_crystal": [{"to": "4 Si", "distance_Å": 1.88, "stretching_constant_eV_per_Å2": 10.5}], "principal_stiffnesses_against_moving_that_atom_alone_eV_per_Å2": {"Cd": [10.0, 10.0, 10.0], "C in the pure crystal": [26.1, 26.1, 26.1]}}, "PBEsol": {"mean_conductivity_at_300_K_without_free_carriers_W_per_m_K": {"pure": 463, "1e17 per cm³": 456, "1e18 per cm³": 440, "1e19 per cm³": 356, "1e20 per cm³": 153, "1e21 per cm³": 34.0}, "defects_per_cm3_that_lower_it_by": {"a tenth": 2.8e+18, "half": 4.3e+19}, "with_1e20_defects_per_cm3": {"fall_at_300_K_percent": 67, "added_thermal_resistivity_at_300_K_m_K_per_kW": 4.4, "conductivity_at_300_K_with_part_of_the_scattering_W_per_m_K": {"the change of mass alone": 167, "the change of the bonds alone": 189}, "other_conductivities_W_per_m_K": {"at 200 K": {"pure": 892, "with_defects": 193}, "at 400 K": {"pure": 306, "with_defects": 127}, "at 600 K": {"pure": 182, "with_defects": 95.8}, "with boundaries that limit free paths to 20 nm, at 300 K": {"pure": 37.5, "with_defects": 27.5}, "with boundaries that limit free paths to 100 nm, at 300 K": {"pure": 113, "with_defects": 59.4}, "with boundaries that limit free paths to 1000 nm, at 300 K": {"pure": 279, "with_defects": 105}}, "below_which_half_of_the_heat_is_carried_by_relaxation_times_at_300_K": {"frequency_THz": {"pure": 5.5}, "free_path_nm": {"pure": 510}}, "mean_scattering_rates_of_phonons_at_300_K_per_ns": {"2 THz": {"by_the_defects": 12, "by_their_mass_alone": 1.3, "by_their_bonds_alone": 1.2, "in_the_pure_crystal": 2.6}, "3 THz": {"by_the_defects": 6.0, "by_their_mass_alone": 11, "by_their_bonds_alone": 420, "in_the_pure_crystal": 8.7}, "4 THz": {"by_the_defects": 12, "by_their_mass_alone": 89, "by_their_bonds_alone": 20, "in_the_pure_crystal": 7.2}, "6 THz": {"by_the_defects": 48, "by_their_mass_alone": 240, "by_their_bonds_alone": 42, "in_the_pure_crystal": 25}, "8 THz": {"by_the_defects": 150, "by_their_mass_alone": 77, "by_their_bonds_alone": 140, "in_the_pure_crystal": 32}, "12 THz": {"by_the_defects": 140, "by_their_mass_alone": 85, "by_their_bonds_alone": 160, "in_the_pure_crystal": 100}}}, "lowest_resonance": {"frequency_THz": 1.6}, "the_guest's_neighbours": [{"to": "4 Si", "distance_Å": 2.4, "stretching_constant_eV_per_Å2": 8.8}], "C's_neighbours_in_the_pure_crystal": [{"to": "4 Si", "distance_Å": 1.89, "stretching_constant_eV_per_Å2": 10.1}], "principal_stiffnesses_against_moving_that_atom_alone_eV_per_Å2": {"Cd": [9.9, 9.9, 9.9], "C in the pure crystal": [24.3, 24.3, 24.3]}}}, "structure": {"host": {"cell_in_Å": {"r²SCAN": {"a": 4.354}, "HSE06": {"a": 4.344}, "PBEsol": {"a": 4.358}}, "sites_in_r²SCAN": [["Si", "4a", 0.0, 0.0, 0.0], ["C", "4c", 0.25, 0.25, 0.25]], "starting_structure": "a measured one from the Crystallography Open Database"}, "the_guest's_place_in_r²SCAN_as_fractions_of_the_cell": [0.251, 0.251, 0.249], "nearby_atoms_in_r²SCAN_in_Å_from_the_guest_with_x_along_a_and_y_in_the_plane_of_a_and_b": [["Cd", 0.0, 0.0, 0.0], ["Si", -1.39, -1.39, -1.38], ["Si", 1.39, 1.39, -1.39], ["Si", 1.38, -1.39, 1.39], ["Si", -1.39, 1.38, 1.39], ["C", 2.2, 2.2, 0.02], ["C", -2.21, 0.01, -2.2], ["C", -0.02, 2.2, -2.2], ["C", 2.21, 0.01, 2.21], ["C", 2.21, -2.21, -0.01], ["C", 0.01, -2.21, -2.2], ["C", 2.2, -0.02, -2.2], ["C", -2.21, 2.2, -0.01], ["C", 0.01, 2.2, 2.21], ["C", -2.21, -2.21, 0.02], ["C", -0.02, -2.21, 2.21], ["C", -2.21, -0.02, 2.21]]}, "notes": {"on all the methods": ["These values are for this defect alone, spread at random, with no clusters or precipitates. The higher concentrations may be far more than the crystal can dissolve.", "A charged defect comes with free carriers or with other defects that balance its charge, and their own scattering is left out, as is any heat that carriers conduct. For a shallow dopant, the free carriers can scatter more than the dopant does.", "The charge's pull on the ions is included only within the supercell. In 16 tests in r²SCAN, carrying it on to 11 Å by Coulomb's law typically raised the added resistivity by about 10% (from −4 to +21%), so it's probably a little low here, unless other charges screen that pull. The rates at the lowest frequencies typically rose by half, and at most nearly threefold, while some others fell. In 56 more tests it moved the lowest resonance by over 10% in about a tenth, and at most by a factor of two.", "Spin–orbit coupling is left out.", "In r²SCAN, the added resistivity at 1e20 per cm³ changes by 7.6% without the finest mesh of wavevectors, by relaxation times.", "In the small supercell, one k-point leaves a force of up to 0.23 eV/Å in r²SCAN on the structure that was relaxed with several. So the defect feels its periodic images strongly there, and the other methods' differences from r²SCAN are less sure.", "The pure crystal's own force constants and scattering rates were calculated once beforehand, in 93 core-hours, which the runs below leave out.", "VASP prints its BRMIX warning once in a charged cell's first, rough run, since that starts from neutral atoms' density. That one is harmless."], "on HSE06": ["The guest is held so loosely that it would move by 0.16 Å (root mean square) along its softest direction at 300 K, against 0.04 Å in the pure crystal. Harmonic force constants describe that poorly, so these values are rough.", "Left free, it lost some of the symmetry of r²SCAN's structure in the small supercell, but gained only 2 meV by that. The single k-point lacks that symmetry too and is the likely cause, so it was relaxed again with the symmetry held, and that is the structure used."]}, "run_times": ["r²SCAN relaxation in VASP, 2 runs (64 to 216 atoms): 268 to 1,178 s each on 32 vCPUs (AMD EPYC).", "r²SCAN relaxation in VASP (64 atoms): 50 s on 16 vCPUs (Intel Xeon).", "r²SCAN force constants in VASP (64 atoms): 295 s on 16 vCPUs (AMD EPYC).", "the change in the force constants, and the supercell's stability, 4 runs: 1 to 2 s each on 4 vCPUs (AMD EPYC).", "r²SCAN force constants in VASP, 3 runs (216 atoms): 841 to 1,175 s each on 32 vCPUs (AMD EPYC, Intel Xeon).", "the T-matrix, and the Boltzmann equation in phono3py, 3 runs: 292 to 329 s each on 16 vCPUs (Intel Xeon).", "the scattering's phase shifts, for any resonances, 3 runs: 87 to 90 s each on 16 vCPUs (AMD EPYC, Intel Xeon).", "HSE06 relaxation in VASP, 2 runs (64 atoms): 239 to 384 s each on 16 vCPUs (AMD EPYC, Intel Xeon).", "HSE06 force constants in VASP (64 atoms): 783 s on 16 vCPUs (AMD EPYC).", "PBEsol relaxation in VASP (64 atoms): 55 s on 16 vCPUs (AMD EPYC).", "PBEsol force constants in VASP (64 atoms): 169 s on 16 vCPUs (Intel Xeon)."]}